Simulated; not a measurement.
{"formula": "TiSn2O4", "space_group": "P4_2/mbc", "property": "thermal expansion", "method": {"name": "the quasi-harmonic approximation to first order (Grüneisen's relation), by finite displacements in r²SCAN", "program": "The DFT code for the forces and stresses, with our own scripts for the phonons and their sums", "known_error": "In our test of r²SCAN on 31 insulators without moments, mostly simple and all bonded in three dimensions, which left out unsettled results, the mean coefficient near 300 K was typically 9% from the measured one, and nine in ten were within 20%."}, "notes": ["Wavevectors q are in the reciprocal axes of the conventional cell.", "The values leave out spin–orbit coupling.", "The remaining notes are on the crystal's structure and ground state.", "The gap in r²SCAN is typically 20 to 30% too narrow, by our tests."], "caution": "Some of these results are doubtful; see the notes after them.", "structure": {"cell": {"a": 8.535, "c": 5.922}, "sites": [["Ti", "4d", 0, 0.5, 0.25], ["Sn", "8h", 0.148, 0.1633, 0], ["O", "8g", 0.3366, 0.8366, 0.25], ["O", "8h", 0.0979, 0.6191, 0]], "relaxed_in": "r²SCAN", "starting_structure": "a calculated one from the Materials Project"}, "values": {"mean_linear_expansion_at_300_K_1e-6_per_K": null}, "ground_state": {"method": "r²SCAN", "program": "dft", "energy_above_hull_meV_per_atom": 23, "magnetic_order": "none"}, "notes_on_the_results": {"notes": ["The expansion isn't settled, since its modes vary too much over the zone: a set of wavevectors and a finer one give mean linear coefficients of 7.4 and 45.1 × 10⁻⁶/K, and differ by up to 89.5 along an axis. Also, at the wavevectors that were sampled some modes change so steeply with strain that by 300 K the terms which this first-order theory leaves out are large. The mode most at fault lies at 23 cm⁻¹, with 86% of its kinetic energy on Ti, and has a Grüneisen parameter of 196.6. Taken at face value it gives a mean linear coefficient of 45.1 × 10⁻⁶/K. The numbers that follow may be far off, and aren't counted as results. The phonons are frozen waves at 6 special wavevectors, in supercells of up to 112 atoms, with the crystal pulled and pushed by up to 0.8%. As a check, a set that samples the zone more coarsely (one special wavevector, in a supercell of 112 atoms) gives a mean coefficient of 7.4 × 10⁻⁶/K and a mean Grüneisen parameter of 0.73, both at 300 K. Along an axis the two sets' coefficients differ by up to 89.5 × 10⁻⁶/K. Both sets were chosen by the learned potential PET-MAD, which gives 7.7 × 10⁻⁶/K for the mean coefficient at 300 K, on a structure that the potential relaxed and DFT didn't.", "At 300 K the mean linear coefficient is 45.1 × 10⁻⁶/K: 16.5 across c and 102 along c. The mean coefficient is 43.6 at 200 K. By 400 K its length along an axis has changed by over 1.7%, beyond which this first-order theory isn't trusted. At face value, and if the crystal stays solid, it gives 45.8 at 400 K, 46.2 at 500 K, 46.5 at 700 K, 46.8 at 1000 K, 46.8 at 1300 K and an average of 46.3 from 300 to 1000 K, which isn't counted as a result. The modes and the stiffness are kept as at 0 K, so above 300 K a real crystal's coefficient usually rises further than these do. At 100 K these wavevectors give 40.6, which may be far off, since they stand poorly for the lowest modes.", "At 300 K the coefficient is the mean Grüneisen parameter, 4.45, times the heat capacity, 2.17 J/(K cm³), over three times the bulk modulus, 71.4 GPa by Reuss's bound, all at the volume that zero-point motion gives at 0 K. The first two multiply to the thermal pressure coefficient, by which the pressure rises at fixed volume: 9.65 MPa/K. The full quasi-harmonic approximation, which lets the crystal soften as it swells, runs away by 300 K. Here the full approximation takes each frequency as a straight line in the strain. In our test on seven cubic crystals, a fifth to a third of its rise over the first-order value came from that simplification.", "The lowest third of the modes, at 103 cm⁻¹ on average and with 73% of their kinetic energy on Sn, have a Grüneisen parameter of 9.90, and add 40.2 × 10⁻⁶/K to the mean coefficient. For the middle third (294 cm⁻¹, 69% on O) those are 0.76 and 2.7, and for the highest (515 cm⁻¹, 88% on O) 0.87 and 2.2. In the coarser set of wavevectors the parameters differ from these by up to 9.31, and the frequencies by up to 4%. Modes with a negative Grüneisen parameter cancel 2% of what the rest adds. In the coarser set that share is 10%.", "If the cell were held, the thermal pressure would grow by 6.43 across c and 20.03 along c, in MPa/K. The compliances that turn that into strain, at the volume of 0 K, are S₁₁ + S₁₂ = 6.65, S₁₃ = −1.31 and S₃₃ = 5.94 per TPa.", "Zero-point motion changes the static crystal's volume by +0.71%, and warming to 300 K by a further +3.78%, which makes 16.10 Å³ per atom. That takes the bulk modulus from the static crystal's 73.2 GPa to 63.2. The heat capacity at 300 K is 20.3 J/(K·mol of atoms) at constant volume, and 23.9 at constant pressure.", "The calculated modes' frequencies follow, in cm⁻¹ at the volume of 0 K, with each one's Grüneisen parameter under an even pressure in brackets. At q = (1/4, 0, 0), which stands for 12.5% of the zone: 3 (1467), 20 (−1.03), 25 (100), 28 (0.95), 37 (1.48), 48 (−3.25), 50 (2.80), 56 (−0.92), 67 (1.17), 69 (1.59), 76 (1.16), 77 (0.81), 96 (8.38), 96 (8.44), 97 (1.15), 98 (1.04), 107 (0.95), 113 (1.06), 114 (1.62), 120 (1.71), 120 (1.61), 124 (1.11), 132 (0.85), 132 (1.07), 149 (0.42), 151 (−0.08), 160 (0.31), 167 (0.28), 171 (−0.13), 175 (0.82), 175 (0.26), 176 (0.98), 194 (0.54), 197 (0.69), 215 (0.88), 228 (0.56), 239 (0.42), 240 (0.72), 241 (0.17), 253 (0.68), 290 (0.69), 293 (0.66), 2 × 296 (0.76), 299 (0.41), 333 (0.68), 348 (0.27), 356 (0.66), 357 (0.69), 365 (1.20), 366 (1.22), 371 (0.43), 380 (0.81), 380 (0.82), 399 (1.41), 401 (1.45), 408 (1.44), 410 (1.07), 413 (1.21), 414 (1.28), 419 (1.49), 444 (0.69), 448 (0.62), 455 (0.66), 458 (0.66), 469 (0.86), 472 (1.04), 505 (1.05), 505 (0.79), 507 (0.76), 2 × 515 (0.76), 535 (0.86), 535 (0.94), 536 (0.89), 539 (0.81), 586 (0.58), 596 (0.56), 619 (0.58), 624 (0.63), 631 (0.63), 641 (0.59), 649 (0.69), 650 (0.61). At q = (1/2, 1/4, 0), which stands for 12.5% of the zone: 2 × 14 (228), 2 × 33 (−1.33), 2 × 38 (1.26), 2 × 53 (−1.24), 2 × 65 (1.00), 2 × 80 (1.90), 2 × 97 (8.62), 2 × 99 (1.35), 2 × 106 (1.03), 2 × 119 (1.05), 2 × 121 (1.54), 2 × 132 (1.03), 2 × 150 (0.09), 2 × 163 (0.65), 2 × 170 (−0.20), 2 × 171 (0.80), 2 × 193 (0.69), 2 × 228 (0.76), 2 × 235 (0.25), 2 × 246 (0.64), 2 × 292 (0.73), 2 × 296 (0.76), 2 × 317 (0.63), 2 × 357 (0.65), 2 × 360 (0.38), 2 × 366 (1.22), 2 × 380 (0.81), 2 × 401 (1.45), 2 × 413 (1.46), 2 × 414 (0.92), 2 × 415 (1.23), 2 × 450 (0.60), 2 × 464 (0.84), 2 × 488 (1.04), 2 × 506 (0.77), 2 × 515 (0.80), 2 × 516 (0.77), 2 × 561 (0.90), 2 × 590 (0.57), 2 × 621 (0.61), 2 × 642 (0.64), 2 × 649 (0.65). At q = (1/4, 0, 1/4), which stands for 25.0% of the zone: 37 (−0.68), 38 (−0.79), 50 (−3.07), 53 (−2.69), 63 (0.23), 69 (0.99), 70 (1.17), 72 (0.60), 72 (1.90), 74 (0.51), 84 (3.13), 88 (1.69), 93 (1.89), 100 (1.37), 104 (0.95), 107 (1.19), 115 (0.16), 115 (0.14), 117 (0.76), 119 (0.86), 156 (0.41), 159 (0.33), 162 (0.69), 170 (0.61), 171 (0.97), 173 (0.21), 174 (0.67), 175 (1.08), 188 (1.04), 190 (0.94), 192 (0.78), 193 (0.77), 221 (0.24), 226 (0.16), 228 (0.48), 237 (0.08), 239 (0.72), 246 (0.40), 284 (0.22), 284 (0.24), 288 (1.58), 289 (0.90), 294 (1.27), 305 (0.56), 336 (1.10), 337 (1.41), 340 (0.39), 345 (1.05), 352 (1.46), 356 (1.27), 356 (1.26), 365 (0.59), 374 (1.11), 377 (1.00), 394 (1.05), 404 (1.08), 404 (1.11), 407 (0.85), 408 (1.04), 412 (0.93), 418 (0.76), 425 (1.19), 434 (1.07), 438 (1.10), 454 (0.92), 459 (0.91), 473 (0.98), 484 (0.96), 493 (0.93), 2 × 500 (0.96), 511 (1.01), 548 (0.70), 548 (0.69), 554 (0.75), 569 (0.59), 581 (0.59), 589 (0.61), 615 (0.62), 618 (0.56), 632 (0.55), 632 (0.61), 646 (0.60), 647 (0.63). At q = (1/2, 1/4, 1/4), which stands for 25.0% of the zone: 2 × 41 (−1.69), 2 × 55 (−1.35), 2 × 63 (−0.57), 2 × 67 (0.52), 2 × 77 (1.42), 2 × 87 (2.67), 2 × 95 (1.67), 2 × 99 (1.41), 2 × 115 (0.56), 2 × 124 (0.64), 2 × 158 (0.41), 2 × 161 (0.33), 2 × 171 (1.04), 2 × 173 (0.45), 2 × 186 (0.83), 2 × 194 (1.01), 2 × 226 (0.24), 2 × 231 (0.09), 2 × 246 (0.71), 2 × 285 (0.23), 2 × 291 (0.99), 2 × 310 (1.49), 2 × 324 (0.89), 2 × 340 (1.38), 2 × 352 (0.43), 2 × 357 (1.23), 2 × 372 (1.16), 2 × 400 (0.91), 2 × 404 (1.04), 2 × 411 (1.10), 2 × 420 (0.95), 2 × 431 (0.96), 2 × 462 (1.00), 2 × 487 (0.90), 2 × 491 (0.98), 2 × 503 (0.96), 2 × 543 (0.67), 2 × 567 (0.72), 2 × 583 (0.63), 2 × 620 (0.61), 2 × 632 (0.58), 2 × 646 (0.63). At q = (1/4, 0, 1/2), which stands for 12.5% of the zone: 47 (−1.63), 49 (−2.14), 49 (−1.64), 53 (−1.62), 73 (0.37), 75 (0.55), 76 (1.18), 78 (0.40), 78 (1.36), 83 (0.81), 85 (0.88), 85 (1.01), 94 (0.98), 95 (1.17), 98 (1.00), 99 (1.15), 109 (0.49), 113 (0.64), 115 (0.22), 116 (0.37), 158 (0.52), 158 (0.54), 169 (0.51), 171 (0.62), 185 (0.11), 188 (0.17), 194 (0.42), 198 (0.38), 209 (−0.07), 211 (0.00), 217 (0.03), 218 (0.09), 248 (0.10), 249 (0.13), 255 (0.45), 256 (0.51), 267 (0.86), 269 (0.88), 280 (0.80), 284 (0.78), 315 (0.34), 317 (0.14), 319 (0.46), 320 (0.43), 324 (0.94), 330 (0.69), 335 (1.84), 337 (1.87), 341 (1.91), 342 (1.71), 354 (0.91), 355 (1.08), 359 (1.21), 365 (1.18), 365 (1.37), 370 (1.05), 387 (1.30), 388 (1.23), 404 (0.86), 415 (1.29), 416 (0.62), 431 (1.08), 442 (0.92), 445 (0.96), 453 (1.00), 457 (0.99), 470 (1.11), 477 (1.22), 480 (0.94), 490 (1.04), 505 (0.93), 510 (0.95), 561 (0.60), 2 × 565 (0.60), 571 (0.59), 583 (0.67), 589 (0.65), 592 (0.61), 598 (0.62), 2 × 641 (0.59), 643 (0.56), 644 (0.55). At q = (1/2, 1/4, 1/2), which stands for 12.5% of the zone: 2 × 51 (−1.17), 2 × 56 (−0.70), 2 × 68 (−0.14), 2 × 74 (0.10), 2 × 82 (1.09), 2 × 82 (1.03), 2 × 96 (1.22), 2 × 96 (1.28), 2 × 118 (0.56), 2 × 118 (0.51), 2 × 161 (0.42), 2 × 162 (0.45), 2 × 189 (0.35), 2 × 192 (0.33), 2 × 212 (−0.03), 2 × 213 (0.02), 2 × 251 (0.32), 2 × 252 (0.35), 2 × 275 (0.84), 2 × 278 (0.84), 2 × 317 (0.45), 2 × 319 (0.35), 2 × 332 (1.41), 2 × 337 (1.60), 2 × 341 (0.90), 2 × 342 (1.10), 2 × 365 (1.27), 2 × 369 (1.22), 2 × 399 (1.19), 2 × 401 (1.32), 2 × 428 (0.76), 2 × 434 (0.89), 2 × 467 (1.09), 2 × 474 (1.14), 2 × 488 (0.92), 2 × 496 (0.97), 2 × 563 (0.62), 2 × 568 (0.61), 2 × 589 (0.64), 2 × 594 (0.64), 2 × 641 (0.59), 2 × 641 (0.58).", "In DFT the crystal has no imaginary mode at the wavevectors that were calculated for these numbers, near the volume that zero-point motion gives it. It is stable throughout the zone in the learned potential PET-MAD, on a structure that the potential relaxed and DFT didn't. But in the learned potentials PET-OMAD and PET-OMat, which relax the structure in place of DFT, the crystal has imaginary modes of 45i and 54i cm⁻¹ at rest or under a slight strain. None of the distortions that DFT tried, which a separate search in learned potentials chose and which were frozen in with nothing relaxed, lowers its energy by as much as 0.3 meV per atom. If it has a very soft mode after all, so few wavevectors miss what that adds. Left out are defects, melting and other changes of phase, and any anharmonicity beyond the modes' shift with strain.", "In its harmonic spectrum, by frozen waves, a mode at Γ or on the zone's boundary is too soft, beside the calculation's noise, to be sure of its frequency or that it's real."]}, "run_times": {"this_property": ["The learned potential PET-OMAD, relaxation, and quasi-harmonic phonons in supercells (28-atom unit cell): 7.3 min on 4 vCPUs (AMD EPYC).", "The learned potential PET-MAD, relaxation, and quasi-harmonic phonons in supercells (28-atom unit cell): 8.7 min on 4 vCPUs (AMD EPYC).", "The learned potential PET-OMat, relaxation, and quasi-harmonic phonons in supercells (28-atom unit cell): 5.8 min on 4 vCPUs (AMD EPYC).", "The learned potential PET-MAD, search for soft phonons and shears in small supercells, with nothing relaxed (28-atom unit cell, 6 irreducible q-points): 75 s on 4 vCPUs (AMD EPYC).", "The learned potential PET-OMat, search for soft phonons and shears in small supercells, with nothing relaxed (28-atom unit cell, 6 irreducible q-points): 64 s on 4 vCPUs (AMD EPYC).", "r²SCAN single point (56 atoms, 12 k-points): 17 s on 4 vCPUs (AMD EPYC).", "r²SCAN single point, 22 runs: from 20 s (28 atoms, 54 k-points) to 47 s (28 atoms, 90 k-points) on 4 vCPUs (AMD EPYC), summing to 9.5 min.", "r²SCAN single point, 408 runs: from 12 s (28 atoms, 90 k-points) to 3.0 min (112 atoms, 18 k-points) on 16 vCPUs (AMD EPYC), summing to 13 h.", "Together these used 209 vCPU-hours."]}}